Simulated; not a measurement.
{"formula": "Zr2FeAg", "space_group": "P4/mmm", "property": "plasma frequency and Fermi velocity", "method": {"name": "r²SCAN", "program": "The DFT code and BoltzTraP2 26.3.1", "known_error": "In our tests on 28 metals, its plasma frequencies missed the measured ones by 13% in the median and were mostly too high, most of all in the magnets Fe and FeSn, at 1.7 and 2.6 times the measured."}, "notes": ["BoltzTraP2 interpolated the bands from 2175 irreducible k-points. The sums over the Fermi surface are at 300 K, without spin–orbit coupling. The plasma frequency is Drude's, unscreened. All electrons are taken to have one mean free path λ, which isn't calculated. Correlations that make electrons heavier are left out.", "These are the figures of the magnetic order that is given, and can change much with that order.", "The remaining notes are on the crystal's structure and ground state.", "r²SCAN puts the magnetic metals Cr, Fe and Co too low in energy beside many of their compounds, so one that has been made can seem unstable, most of all where that element is among its competing phases.", "r²SCAN can give a metal moments that are too large, or that the real one lacks, and can choose the wrong order."], "values": {"plasma_frequency_eV": 4.13, "rms_fermi_velocity_1e5_m_per_s": 3.76, "resistivity_times_mean_free_path_1e-16_ohm_m2": 11.5, "lowest_plasma_frequency_eV": 3.31, "highest_plasma_frequency_eV": 4.48, "resistivity_times_mean_free_path_along_best_axis_1e-16_ohm_m2": 10.0, "resistivity_times_mean_free_path_along_worst_axis_1e-16_ohm_m2": 16.3}, "structure": {"cell": {"a": 3.236, "c": 7.049}, "sites": [["Zr", "2g", 0, 0, 0.2208], ["Fe", "1c", 0.5, 0.5, 0], ["Ag", "1d", 0.5, 0.5, 0.5]], "relaxed_in": "r²SCAN", "starting_structure": "a calculated one from the Alexandria database"}, "ground_state": {"method": "r²SCAN", "program": "dft", "energy_above_hull_meV_per_atom": 95, "magnetic_order": "antiferromagnetic"}, "notes_on_the_results": {"notes": ["The plasma frequency is 4.48 eV in the ab plane and 3.31 along c, with a root mean square of 4.13. On their own k-mesh, these sums have 0.85 states per eV and atom at the Fermi level.", "The resistivity times λ is 10.0 × 10⁻¹⁶ Ω m² in the ab plane and 16.3 along c, with a harmonic mean of 11.5."]}, "run_times": {"this_property": ["r²SCAN single point with band energies, 12 runs (8 atoms, 1,452 k-points, spin-polarised): from 28 s (bands at 63 k-points) to 46 s (bands at 725 k-points) on 16 vCPUs (AMD EPYC), summing to 7.2 min.", "BoltzTraP2, band interpolation and Boltzmann transport, 5 runs (8 atoms, 12 bands): from 4 s (63 irreducible k-points) to 38 s (2,175 irreducible k-points) on 4 vCPUs, summing to 63 s.", "Together these used 2.0 vCPU-hours."]}}